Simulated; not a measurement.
{"formula": "CaMgPd4Sn2", "space_group": "R-3m", "property": "Bader charges", "method": {"name": "r²SCAN, with Bader's analysis of the density", "program": "our DFT code", "known_error": "In our tests on over 100 crystals, our DFT code's and VASP's mean charges of an element differed by 0.01 e in the median, and by about 0.3 e at most, in perchlorates, where our DFT code's match a calculation with all the electrons."}, "notes": ["Sites are numbered by element in the order of the structure's list, and are given only where an element's atoms differ by 0.05 e or more.", "A Bader charge is not an oxidation state: in a salt it's usually smaller, and in an alloy it also counts how the atoms share the space.", "Our own script averages the atoms' charges, and gives any maximum of the density on a bond between two like atoms of a non-metal or metalloid to those atoms.", "Electrons between the atoms, as in an electride, count as an atom's unless the density has a maximum there.", "The values leave out spin–orbit coupling."], "structure": {"cell": {"a": 4.584, "c": 24.187}, "sites": [["Ca", "3a", 0, 0, 0], ["Mg", "3b", 0, 0, 0.5], ["Pd", "6c", 0, 0, 0.1296], ["Pd", "6c", 0, 0, 0.393], ["Sn", "6c", 0, 0, 0.2459]], "relaxed_in": "r²SCAN", "starting_structure": "a calculated one from the Alexandria database"}, "values": {"mean_charges_e": {"Ca": 1.38, "Mg": 1.62, "Pd": -0.88, "Sn": 0.26}, "charges_of_unlike_sites_e": {"Pd1": -0.84, "Pd2": -0.92}, "mean_basin_volumes_Å3": {"Ca": 12.8, "Mg": 5.4, "Pd": 21.8, "Sn": 20.7}}, "ground_state": {"method": "r²SCAN", "program": "our DFT code", "energy_above_hull_meV_per_atom": 28, "magnetic_order": "none"}, "run_times": {"this_property": ["Our DFT code, r²SCAN single point with Bader charges (8 atoms, 722 k-points): 29 s on 4 vCPUs (AMD EPYC)."]}}